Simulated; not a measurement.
{"material": "amorphous Si₂₀Sb₆Se₇₄", "family": "infrared chalcogenide glasses", "design": {"base": "Se", "second": "Sb", "second_percent": 6, "third": "Si", "third_percent": 20, "fourth": null, "fourth_percent": 0}, "nominal_atomic_percent": {"Sb": 6.0, "Se": 74.0, "Si": 20.0}, "method": "A learned potential (a NEP) cooled 6 melts of about 100 atoms (starting temperature 1200 K) at 0.7 K/ps, under 0.3 GPa, and another, PET-MAD, annealed them. r²SCAN+rVV10 then relaxed each glass's atoms and volume at 0 K. The melts were cooled under a load, which was chosen to bring six trial glasses near their measured densities. So fast a quench leaves more disorder than a real glass has, and the composition may really crystallise or unmix. VASP then calculated the cells in r²SCAN+rVV10 at one k-point, without spin. A cell counts as relaxed if no force is over 0.15 eV/Å. A learned potential proposes how the ions follow a strain or a field, and directions in which it slides are pinned. That can leave one cell's modulus a fifth too high. The moduli are Voigt's averages, an upper bound. Neighbours are counted within 0.4 Å of the sum of their covalent radii but not across four-membered rings, and their means are over the atoms. The mean bond length averages each kind of bond's median. The formation energy is from the elements' crystals and molecules, whose runs had their own cutoff and k-meshes, with no correction. The electrons' responses are plain r²SCAN's. The spectrum is of independent electrons on a finer mesh, with the empty bands raised by HSE06's shift. Tauc's line is fitted where α is 100,000 to 400,000 per cm. The index is at 1550 nm, from that spectrum alone. The index leaves out the defects' absorption, below the Tauc gap or under 0.25 eV in r²SCAN. A nearly gapless cell's index can be a fifth from the others'.", "check_against_measurements": {"summary": "Against measurements on chalcogenide films and glasses, this method's mean error, and its root-mean-square error in a change, were: density 3% low and 4% (32 cases, and 1 with no value); Young's modulus 14% low and 20% (32 cases); index 7% high and 11% (18 cases); dielectric constant κ 4% high and 24% (8 cases, and 2 with no value); Tauc gap 22% low and 29% (27 cases). Over amorphous materials of all sorts, they were 1% high and 2% for 50 bond lengths, and 1% high and 13% for 53 coordination numbers. Between like materials the Tauc gap did no better than predicting no change. There were too few cases to judge dielectric constant κ. No formation energy or thermal conductivity was compared.", "properties": {"density": {"bar": "met", "least_change_taken_as_resolved": "10%"}, "Young's modulus": {"bar": "missed, with an error in a change of 20%, against a bar of 13% and 44% for predicting no change", "least_change_taken_as_resolved": "22%"}, "refractive index": {"bar": "missed, with an error in a change of 11%, against a bar of 3.5% and 22% for predicting no change", "least_change_taken_as_resolved": "13%"}, "mean bond length": {"bar": "missed, with an error in a change of 2.7% among films, against a bar of 2% and 22% for predicting no change", "least_change_taken_as_resolved": "4%"}, "mean coordination number": {"bar": "missed, with an error in a change of 13% (15% among films), against a bar of 10% and 69% for predicting no change", "least_change_taken_as_resolved": "17%"}}, "failed": {"Tauc gap, between like materials": "an error in a change of 29%, against a bar of 9% and 24% for predicting no change"}}, "remarks": ["Tauc's line is fitted to the cells' mean r²SCAN spectrum of independent electrons, raised by that much, where α is 100,000 to 400,000 cm⁻¹."], "density_g_per_cm3": {"mean": 3.783, "standard_error": 0.026, "cells": 6}, "youngs_modulus_gpa": {"mean": 11.638, "standard_error": 0.412, "cells": 6}, "refractive_index": {"mean": 2.344, "standard_error": 0.024, "cells": 4}, "tauc_gap_ev": {"mean": 1.779, "standard_error": 0.078, "cells": 4}, "mean_coordination": {"mean": 2.48, "standard_error": 0.01, "cells": 6}, "mean_bond_length_angstrom": {"mean": 2.36, "standard_error": 0.002, "cells": 6}, "formation_energy_ev_per_atom": {"mean": -0.253, "standard_error": 0.003, "cells": 6}, "reuss_lower_bound_on_youngs_modulus_gpa": 9.21, "neighbours": {"Sb": {"Se": {"number": 3.389, "median_distance_angstrom": 2.639}}, "Se": {"Sb": {"number": 0.275, "median_distance_angstrom": 2.639}, "Se": {"number": 0.64, "median_distance_angstrom": 2.364}, "Si": {"number": 1.081, "median_distance_angstrom": 2.287}}, "Si": {"Se": {"number": 4.0, "median_distance_angstrom": 2.287}}}, "spectrum": {"note": "Near and below the gap it includes the defect states that so fast a quench leaves.", "photon_energy_ev": [0.8, 1.3, 1.8, 2.3, 2.8, 3.3, 3.8, 4.3, 4.8], "epsilon_2": [3.054, 1.148, 0.6, 0.79, 2.264, 3.756, 4.676, 5.614, 5.696]}, "notes_on_the_results": {"remarks": ["Cell 2 gave no response to a field. Its gap in r²SCAN is under 0.25 eV, which is too narrow for a finite field.", "Cell 3 gave no response to a field. Its gap in r²SCAN is under 0.25 eV, which is too narrow for a finite field.", "Cell 4 gave no response to a field. Its gap in r²SCAN is under 0.25 eV, which is too narrow for a finite field.", "HSE06's highest filled and lowest empty levels at Γ, which may be a defect's, lie 0.85, 0.35, 0.13, 0.36 eV apart in the cells. It puts the six levels on each side of the gap 0.52 eV further apart, on average, than r²SCAN does.", "The cells' own indices are 2.307, 2.307, 2.352, 2.409, and those cells' mean density is 3.774 g/cm³."]}, "run_times": ["melt and quench on a learned NEP in LAMMPS, and an anneal on PET-MAD-S 1.6, 6 runs (100 atoms): 920 to 1,137 s each on 4 vCPUs (AMD EPYC).", "r²SCAN+rVV10 relaxation in VASP, 6 runs (100 atoms): 755 to 2,457 s each on 16 vCPUs (AMD EPYC, Intel Xeon).", "r²SCAN response to a field in VASP (100 atoms): 3,266 s on 16 vCPUs (AMD EPYC).", "r²SCAN+rVV10 force constants in VASP (100 atoms): 972 s on 16 vCPUs (AMD EPYC).", "r²SCAN+rVV10 elastic constants in VASP, 6 runs (100 atoms): 810 to 1,800 s each on 16 vCPUs (AMD EPYC).", "HSE06 levels in VASP, 4 runs (100 atoms): 186 to 1,752 s each on 16 vCPUs (AMD EPYC).", "r²SCAN optical spectrum in VASP, 4 runs (100 atoms): 721 to 1,063 s each on 16 vCPUs (AMD EPYC).", "r²SCAN response to a field in VASP, with no result, 3 runs: 75 to 201 s each on 16 vCPUs (AMD EPYC)."]}